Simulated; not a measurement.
{"material": "GaN with B on 8.33% of the cation sites, as a (0001) film at 0% biaxial strain", "wanted": "its permittivity, stiffness and piezoelectric constants", "series": ["GaN with 4 X on cation sites, in a cell of 48 formula units, as a film at 0% strain: the element X changes", "Wurtzites with 4 B on cation sites, in a cell of 48 formula units, as a film at 0% strain: the host changes", "GaN with n B on cation sites, in a cell of 48 formula units, as a film at 0% strain: the number n changes", "GaN with 4 B on cation sites, in a cell of 48 formula units, as a film: the strain changes"], "method": "Plane-wave PAW DFT in our DFT code, at 0 K, in a neutral periodic cell of 48 formula units, Ga44B4N48, with a smooth cutoff centred at 570 eV (510 in HSE06). Structures were searched with the learned potential PET-MAD, and relaxed on the forces of r²SCAN+rVV10. The cations are in one fixed quasi-random arrangement. The film is a bulk cell with no surfaces, whose plane is held at this strain from the same composition's stress-free wurtzite phase (positive is tensile). Its height is free. Values in r²SCAN, PBEsol and LDA are each relaxed again in that functional, on its own lattice. Gaps are between the last filled and the first empty level on four k-points that include Γ, after a search for lower electronic states, and HSE06's are on the r²SCAN+rVV10 structures. Optical permittivities and Born charges are by perturbation theory, on k-points that our DFT code refines. The ions' harmonic response, the stiffness and the Berry phases are by finite differences on a shifted 2×2×2 k-mesh.", "definitions": "Permittivities are relative and at fixed strain, stiffnesses are at fixed field, and piezoelectric constants are the proper ones. All are those of one domain, with no part from moving walls, hopping defects or a change of phase. Axis 3 is c, from a cation to the anion that it bonds along c, and the tensors are averaged about it. d33f = e33/C33 and e31f = e31 − e33·C13/C33 are a clamped film's, kt² = e33²/(e33² + ε₀·ε33·C33), and the sound speed is the longitudinal one at open circuit. Stiffnesses are the slopes of the stress in the strained state, and C13 is that of σ3. The effective polar frequency is that at which one vibration with all the Born charges' strength would give the ions' part of the permittivity. The shifts are means along axis 3, for a field or a strain along it, and linearity is tested only there. Coordinations are Hoppe's effective ones.", "known_errors": ["Mean errors of r²SCAN+rVV10 against measurements at room temperature, with marks that were set beforehand: undoped wurtzites' stiffness, 5% on 15 values (mark 10%); undoped wurtzites' piezoelectric constants, 17% on 6 values (mark 20%); undoped wurtzites' static permittivity, 8% on 5 values (mark 15%); d33 in wurtzite alloys other than AlScN, 57% on 4 values (mark 30%), which misses; their gain in d33, 37% on 6 changes with doping (mark 50%); wurtzites' optical permittivity, 12% on 11 values (mark 10%) and 37% on 5 changes with doping (mark 50%), which misses.", "For GaN alone, the sizes were off by these amounts: static permittivity +0 to +1% (2 values); stiffness −2 to +5% (5 values); optical permittivity +1% (1 value).", "Most alloys' measured values are films' or resonators', and laboratories differ by up to about half, so that error may not all be the method's. Strained films, GaN's piezoelectric constants and hosts other than AlN, GaN and ZnO weren't checked against measurements.", "Against denser k-meshes, in three alloys, the semilocal permittivities, stiffnesses and e33 moved by 0.2% at most, and the shears' e by under 2%.", "In 8 polar cells VASP, along our DFT code's patterns of shifts, differed on average by 12.6% in the ions' part of ε33, 1.2% in e33 and 0.3% in C33.", "In 12 nitride alloys, the standard deviation between two or three quasi-random arrangements was 0 to 8% in e33, 1 to 12% in d33f and 0 to 5% in ε33."], "phases": {"wurtzite": {"static_permittivity_33": {"r²SCAN+rVV10": 10.92, "r²SCAN": 11.04, "PBEsol": 11.44, "LDA": 10.93}, "static_permittivity_11": {"r²SCAN+rVV10": 9.74, "r²SCAN": 9.81, "PBEsol": 10.24, "LDA": 9.83}, "optical_permittivity_33": {"r²SCAN+rVV10": 5.55, "r²SCAN": 5.54, "PBEsol": 6.01, "LDA": 5.81}, "optical_permittivity_11": {"r²SCAN+rVV10": 5.37, "r²SCAN": 5.37, "PBEsol": 5.82, "LDA": 5.63}, "e33_C_per_m2": {"r²SCAN+rVV10": 0.6, "r²SCAN": 0.51, "PBEsol": 0.62, "LDA": 0.69}, "e31_C_per_m2": {"r²SCAN+rVV10": -0.39, "r²SCAN": -0.35, "PBEsol": -0.39, "LDA": -0.43}, "e15_C_per_m2": {"r²SCAN+rVV10": -0.26, "r²SCAN": -0.23, "PBEsol": -0.26, "LDA": -0.29}, "d33f_pm_per_V": {"r²SCAN+rVV10": 1.43, "r²SCAN": 1.25, "PBEsol": 1.55, "LDA": 1.61}, "e31f_C_per_m2": {"r²SCAN+rVV10": -0.53, "r²SCAN": -0.47, "PBEsol": -0.54, "LDA": -0.6}, "thickness_coupling_kt2_percent": {"r²SCAN+rVV10": 0.9, "r²SCAN": 0.7, "PBEsol": 0.9, "LDA": 1.1}, "C33_GPa": {"r²SCAN+rVV10": 417, "r²SCAN": 410, "PBEsol": 397, "LDA": 426}, "C11_GPa": {"r²SCAN+rVV10": 385, "r²SCAN": 381, "PBEsol": 364, "LDA": 388}, "C12_GPa": {"r²SCAN+rVV10": 140, "r²SCAN": 136, "PBEsol": 132, "LDA": 142}, "C13_GPa": {"r²SCAN+rVV10": 103, "r²SCAN": 100, "PBEsol": 97, "LDA": 105}, "C44_GPa": {"r²SCAN+rVV10": 104, "r²SCAN": 105, "PBEsol": 98, "LDA": 104}, "sound_speed_along_c_km_per_s": {"r²SCAN+rVV10": 8.32, "r²SCAN": 8.27, "PBEsol": 8.14, "LDA": 8.32}, "gap_eV": {"r²SCAN+rVV10": 2.58, "r²SCAN": 2.58, "PBEsol": 2.1, "LDA": 2.34, "HSE06": 3.49}, "lattice_constants_A": {"r²SCAN+rVV10": [3.125, 5.093], "r²SCAN": [3.132, 5.103], "PBEsol": [3.13, 5.102], "LDA": [3.101, 5.059]}, "what_explains_them_in_r²SCAN+rVV10": {"c_over_a": 1.63, "mean_u": 0.377, "least_and_most_buckling_of_a_column_A": [0.56, 0.77], "volume_per_cation_site_A3": 21.54, "density_g_per_cm3": 6.077, "by_element": {"Ga": {"coordination": 4.0, "bond_A": 1.938, "bader_charge_e": 1.66, "born_charge_11_33_e": [2.62, 2.76], "shift_against_N_pm_per_MV_per_cm": 0.23, "shift_against_N_pm_per_percent_of_strain": 0.83}, "B": {"coordination": 3.9, "bond_A": 1.65, "bader_charge_e": 2.2, "born_charge_11_33_e": [2.37, 2.42], "shift_against_N_pm_per_MV_per_cm": 0.25, "shift_against_N_pm_per_percent_of_strain": -0.6}, "N": {"coordination": 3.7, "bond_A": 1.889, "bader_charge_e": -1.71, "born_charge_11_33_e": [-2.6, -2.73]}}, "mean_stress_in_the_plane_GPa": 0.0, "effective_polar_frequency_11_33_per_cm": [570, 538], "ions'_part_of_the_permittivity_33": {"linear": 5.38, "between fields of ±1 MV/cm": 5.38}, "with_the_ions_clamped": {"e33_C_per_m2": -0.87, "C33_GPa": 489}, "ions'_part_of_e33_C_per_m2": {"linear": 1.46, "between strains of ±0.5%": 1.46}}}}, "changes": {"from": "GaN with B on 8.33% of the cation sites, stress-free", "the wurtzite phase's static permittivity along c": {"r²SCAN+rVV10": 0.0, "r²SCAN": 0.0, "PBEsol": 0.0, "LDA": 0.0, "methods_agree_on_the_sign": "too close to tell"}, "the wurtzite phase's e33, in C/m²": {"r²SCAN+rVV10": 0.0, "r²SCAN": 0.0, "PBEsol": 0.0, "LDA": 0.0, "methods_agree_on_the_sign": "too close to tell"}, "the wurtzite phase's d33 with its plane clamped, in pm/V": {"r²SCAN+rVV10": 0.0, "r²SCAN": 0.0, "PBEsol": 0.0, "LDA": 0.0, "methods_agree_on_the_sign": "too close to tell"}, "the wurtzite phase's thickness coupling kt², in %": {"r²SCAN+rVV10": 0.0, "r²SCAN": 0.0, "PBEsol": 0.0, "LDA": 0.0, "methods_agree_on_the_sign": "too close to tell"}, "the wurtzite phase's C33, in GPa": {"r²SCAN+rVV10": 0, "r²SCAN": 0, "PBEsol": 0, "LDA": 0, "methods_agree_on_the_sign": "too close to tell"}}, "r²SCAN+rVV10_structure_of_the_wurtzite_phase": {"cell_A": [[9.375, 0.0, 0.0], [0.0, 10.825, 0.0], [0.0, 0.0, 10.187]], "fractional_positions": {"Ga": "0.0007 0.9975 0.0010; 0.1685 0.2500 0.0008; 0.9985 0.1668 0.2502; 0.1735 0.4175 0.2560; 0.0067 0.0004 0.5009; 0.1746 0.2473 0.5003; 0.9997 0.1657 0.7519; 0.1750 0.4165 0.7433; 0.0015 0.4994 0.0008; 0.1695 0.7505 0.0004; 0.9958 0.6670 0.2505; 0.1725 0.9180 0.2574; 0.0086 0.5022 0.5015; 0.1761 0.7474 0.5015; 0.9989 0.6676 0.7518; 0.1723 0.9171 0.7434; 0.3344 0.9998 0.9986; 0.4982 0.2562 0.9926; 0.3380 0.1628 0.2549; 0.4982 0.4248 0.2535; 0.4927 0.2542 0.5049; 0.3366 0.1694 0.7440; 0.3356 0.4985 0.9906; 0.5019 0.7486 0.0057; 0.3389 0.6595 0.2554; 0.4999 0.9131 0.2565; 0.4958 0.7469 0.4936; 0.3394 0.6578 0.7439; 0.4968 0.9164 0.7434; 0.6641 0.0004 0.0002; 0.8326 0.2517 0.0016; 0.6645 0.1701 0.2502; 0.8293 0.4255 0.2518; 0.6582 0.0034 0.5010; 0.8335 0.2527 0.5009; 0.6633 0.1741 0.7508; 0.8263 0.4179 0.7501; 0.6602 0.5025 0.9989; 0.8276 0.7471 0.0065; 0.8275 0.9117 0.2519; 0.6548 0.5025 0.4986; 0.8291 0.7484 0.4945; 0.6607 0.6608 0.7490; 0.8297 0.9146 0.7499", "B": "0.3353 0.9991 0.5016; 0.4996 0.4171 0.7403; 0.3400 0.4947 0.5016; 0.6644 0.6667 0.2513", "N": "0.9993 0.9950 0.1924; 0.1700 0.2487 0.1926; 0.0021 0.1696 0.4389; 0.1940 0.4242 0.4504; 0.9992 0.9975 0.6895; 0.1658 0.2484 0.6879; 0.9996 0.1662 0.9418; 0.1667 0.4160 0.9337; 0.0038 0.4988 0.1917; 0.1706 0.7500 0.1931; 0.0036 0.6709 0.4389; 0.1928 0.9248 0.4494; 0.9997 0.4998 0.6902; 0.1702 0.7462 0.6899; 0.9986 0.6684 0.9428; 0.1685 0.9170 0.9342; 0.3371 0.9976 0.1860; 0.4995 0.2576 0.1862; 0.3367 0.1428 0.4477; 0.4751 0.4248 0.4434; 0.3359 0.0033 0.6632; 0.4997 0.2745 0.6950; 0.3341 0.1656 0.9340; 0.4988 0.4192 0.9077; 0.3338 0.4991 0.1792; 0.5206 0.7390 0.2007; 0.3347 0.6386 0.4485; 0.4761 0.9245 0.4475; 0.3550 0.4881 0.6728; 0.5011 0.7493 0.6821; 0.3357 0.6669 0.9354; 0.4989 0.9144 0.9352; 0.6637 0.0011 0.1910; 0.8316 0.2555 0.1909; 0.6620 0.1728 0.4402; 0.8321 0.4222 0.4419; 0.6641 0.0051 0.6898; 0.8340 0.2509 0.6896; 0.6656 0.1680 0.9397; 0.8302 0.4193 0.9408; 0.6629 0.5233 0.1958; 0.8087 0.7375 0.1986; 0.6634 0.6676 0.4137; 0.8314 0.9195 0.4410; 0.6424 0.4889 0.6911; 0.8279 0.7454 0.6850; 0.6648 0.6670 0.9357; 0.8317 0.9144 0.9410"}}, "run_times": ["one phase's search with PET-MAD, and its r²SCAN+rVV10 relaxations in our DFT code (96 atoms): 140 s on 4 vCPUs (AMD EPYC).", "one phase's search with PET-MAD, and its r²SCAN+rVV10 relaxations in our DFT code (96 atoms): 143 s on 8 vCPUs (Intel Xeon).", "one phase's r²SCAN+rVV10 relaxations in our DFT code as a clamped film, with starts and steps from PET-MAD (96 atoms): 109 s on 8 vCPUs (AMD EPYC).", "r²SCAN+rVV10 relaxations and responses to fields and strains, for 1 phase, in our DFT code (96 atoms): 99 s on one H200.", "the phases relaxed again in r²SCAN, in our DFT code, with steps from PET-MAD (96 atoms): 118 s on 8 vCPUs (AMD EPYC).", "r²SCAN relaxations and responses to fields and strains, for 1 phase, in our DFT code (96 atoms): 63 s on one H200.", "the phases relaxed again in PBEsol, in our DFT code, with steps from PET-MAD (96 atoms): 78 s on 8 vCPUs (AMD EPYC).", "PBEsol relaxations and responses to fields and strains, for 1 phase, in our DFT code (96 atoms): 57 s on one H200.", "the phases relaxed again in LDA, in our DFT code, with steps from PET-MAD (96 atoms): 87 s on 8 vCPUs (AMD EPYC).", "LDA relaxations and responses to fields and strains, for 1 phase, in our DFT code (96 atoms): 57 s on one H200.", "HSE06 single points in our DFT code, with a search for lower electronic states (96 atoms): 17 s on one H200."]}